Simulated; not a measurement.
{"formula": "Lu(HSeO3)(SeO3)·2H2O", "space_group": "P2_12_12_1", "property": "electric field gradients and quadrupole couplings", "method": {"name": "r²SCAN+rVV10", "program": "dft", "known_error": "In our tests on 74 crystals, 83 quadrupole couplings of various elements lay typically 10% from the measured ones, and within 25% four times in five, though small ones can be far off."}, "notes": ["The gradients are for atoms at rest. Vzz is the tensor's principal value of largest size. A coupling is the size of eQVzz/h, for the isotope's tabulated quadrupole moment Q (Stone, IAEA, INDC(NDS)-0833, 2021). A site's number counts its element's sites in the structure's order.", "Spin–orbit coupling is left out, which can move the gradients at and beside Lu. In our tests it moved some heavy elements' by next to nothing, and Bi's in Bi₂Se₃ by over half.", "Our tests had no ²H. Where water or a CH₃, NH₃ or NH₄ group turns, a measured coupling is an average, and can be far smaller.", "The remaining notes are on the crystal's structure and ground state.", "The gap in r²SCAN+rVV10 is typically 20 to 30% too narrow, by our tests."], "caution": "Some of these results are doubtful; see the notes after them.", "values": {"sites": {"Lu": {"Vzz_1e21_V_per_m2": -4.77, "asymmetry": 0.41, "isotope": "175Lu", "quadrupole_coupling_size_MHz": 402, "highest_NQR_line_MHz": 84.7}, "H1": {"Vzz_1e21_V_per_m2": 3.74, "asymmetry": 0.13, "isotope": "2H", "quadrupole_coupling_size_MHz": 0.258, "highest_NQR_line_MHz": 0.202}, "H2": {"Vzz_1e21_V_per_m2": 3.55, "asymmetry": 0.12, "isotope": "2H", "quadrupole_coupling_size_MHz": 0.245, "highest_NQR_line_MHz": 0.191}, "H3": {"Vzz_1e21_V_per_m2": 2.84, "asymmetry": 0.17, "isotope": "2H", "quadrupole_coupling_size_MHz": 0.196, "highest_NQR_line_MHz": 0.155}, "H4": {"Vzz_1e21_V_per_m2": 3.84, "asymmetry": 0.13, "isotope": "2H", "quadrupole_coupling_size_MHz": 0.265, "highest_NQR_line_MHz": 0.207}, "H5": {"Vzz_1e21_V_per_m2": 2.77, "asymmetry": 0.17, "isotope": "2H", "quadrupole_coupling_size_MHz": 0.191, "highest_NQR_line_MHz": 0.152}, "Se1": {"Vzz_1e21_V_per_m2": -36.9, "asymmetry": 0.22}, "Se2": {"Vzz_1e21_V_per_m2": -35.3, "asymmetry": 0.11}, "O1": {"Vzz_1e21_V_per_m2": 13.2, "asymmetry": 0.09, "Vzz_axis": "towards a neighbouring Se", "isotope": "17O", "quadrupole_coupling_size_MHz": 8.2, "highest_NQR_line_MHz": 2.46}, "O2": {"Vzz_1e21_V_per_m2": -14.0, "asymmetry": 0.85, "Vzz_axis": "at 89° to the line to its nearest atom, an H", "isotope": "17O", "quadrupole_coupling_size_MHz": 8.65, "highest_NQR_line_MHz": 2.35}, "O3": {"Vzz_1e21_V_per_m2": 14.5, "asymmetry": 0.38, "Vzz_axis": "towards a neighbouring Se", "isotope": "17O", "quadrupole_coupling_size_MHz": 9.0, "highest_NQR_line_MHz": 2.63}, "O4": {"Vzz_1e21_V_per_m2": -14.6, "asymmetry": 0.75, "Vzz_axis": "at 88° to the line to its nearest atom, an H", "isotope": "17O", "quadrupole_coupling_size_MHz": 9.03, "highest_NQR_line_MHz": 2.49}, "O5": {"Vzz_1e21_V_per_m2": -13.0, "asymmetry": 0.74, "Vzz_axis": "at 87° to the line to its nearest atom, an H", "isotope": "17O", "quadrupole_coupling_size_MHz": 8.02, "highest_NQR_line_MHz": 2.22}, "O6": {"Vzz_1e21_V_per_m2": 13.6, "asymmetry": 0.12, "Vzz_axis": "towards a neighbouring Se", "isotope": "17O", "quadrupole_coupling_size_MHz": 8.39, "highest_NQR_line_MHz": 2.51}, "O7": {"Vzz_1e21_V_per_m2": 13.5, "asymmetry": 0.12, "Vzz_axis": "towards a neighbouring Se", "isotope": "17O", "quadrupole_coupling_size_MHz": 8.34, "highest_NQR_line_MHz": 2.5}, "O8": {"Vzz_1e21_V_per_m2": 14.0, "asymmetry": 0.2, "Vzz_axis": "towards a neighbouring Se", "isotope": "17O", "quadrupole_coupling_size_MHz": 8.65, "highest_NQR_line_MHz": 2.58}}}, "structure": {"cell": {"a": 6.468, "b": 6.789, "c": 15.836}, "sites": [["Lu", "4a", 0.1228, 0.118, 0.2171], ["H", "4a", 0.0412, 0.2545, 0.8985], ["H", "4a", 0.025, 0.4263, 0.1016], ["H", "4a", 0.1084, 0.2569, 0.0399], ["H", "4a", 0.182, 0.0764, 0.9167], ["H", "4a", 0.1858, 0.167, 0.5483], ["Se", "4a", 0.129, 0.3269, 0.4229], ["Se", "4a", 0.1508, 0.3767, 0.7268], ["O", "4a", 0.0368, 0.8882, 0.699], ["O", "4a", 0.0572, 0.2074, 0.5176], ["O", "4a", 0.1095, 0.9093, 0.1014], ["O", "4a", 0.0878, 0.1684, 0.9438], ["O", "4a", 0.1119, 0.3087, 0.0986], ["O", "4a", 0.1467, 0.1206, 0.362], ["O", "4a", 0.1852, 0.4392, 0.2598], ["O", "4a", 0.1906, 0.8008, 0.2667]], "relaxed_in": "r²SCAN+rVV10", "starting_structure": "a measured one from the Crystallography Open Database"}, "ground_state": {"method": "r²SCAN+rVV10", "program": "dft", "energy_above_hull_meV_per_atom": 0, "magnetic_order": "none"}, "notes_on_the_results": {"notes": ["By Löwdin's projections, O3's p orbital along the axis of Vzz holds 1.39 electrons, and the two across it 1.79 each on average; O4's p orbital along the axis of Vzz holds 1.96 electrons, and the two across it 1.56 each on average; O8's p orbital along the axis of Vzz holds 1.39 electrons, and the two across it 1.78 each on average. These counts move charge from anions to cations, so they compare only between sites with like neighbours, and to about 0.03 electron. In our tests such counts followed large changes of a gradient, but not always those of about 10%.", "Where the asymmetry is near 1, Vzz's sign and axis say little."]}, "run_times": {"this_property": ["r²SCAN+rVV10 single point with electric field gradients (64 atoms, 60 k-points): 44 s on 16 vCPUs (AMD EPYC).", "r²SCAN+rVV10 single point (64 atoms, 60 k-points): 73 s on 16 vCPUs (AMD EPYC).", "Together these used 31 vCPU-minutes."]}}